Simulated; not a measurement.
{"material": "amorphous Si₀.₈B₀.₂O₁.₃₈N₀.₃₅ on InAs", "family": "amorphous insulators on silicon, germanium and other cubic channels", "design": {"channel": "InAs", "host": "Si", "guest": "B", "share": 0.2, "nitrogen": 0.2}, "what": "one periodic stack of amorphous Si₀.₈B₀.₂O₁.₃₈N₀.₃₅ and InAs(001), with two interfaces", "formula": "In48As40B13N25O100Si53", "method": "A stack is periodic, with two abrupt interfaces on InAs(001), and has no native oxide, interlayer, hydrogen or fixed charge. Both of the channel's faces end in In. The insulator has just enough extra anions to take the electrons of the faces' cut bonds. The insulator was melted and quenched between the faces by the learned potential PET-MAD, with every mass set to 25 u, under restraints that keep the channel whole, its back bonds free of anions, the anions apart and the film unpolarised. Then r²SCAN relaxed it for up to about eight steps at one k-point, with the channel's inner planes held, and lined up the two sides by the potentials at their atoms. The insulator's edges are medians over 6 cells of the glass alone, which PET-MAD quenched and r²SCAN relaxed. They are from PBE0 with 1/ε∞ of exact exchange, in one snapshot of PET-MAD's zero-point and 300 K vibrations. The channel's edges are HSE06's at r²SCAN's lattice, with the valence edge raised as spin–orbit coupling raises r²SCAN's. The code is our DFT code, but for the channel's lattice and spin–orbit shift and the glass's ε∞, which are VASP's.", "check_against_measurements": {"summary": "This method failed its check, against internal photoemission from one group on 12 channels and photoemission from seven groups on silicon. Between channels, a change in the insulator's conduction edge over the channel's valence edge was 0.68 eV off (root mean square), where 0.5 was allowed and predicting no change gives 0.70. A change of insulator was 0.69 eV off for electrons, against 0.64, and 0.87 for holes, against 0.92. Without silica, both were about twice as far off as predicting no change. Against internal photoemission, the conduction edges of insulators other than silica lay 0.5 eV too low on silicon, on average, and 0.5 eV too high on germanium. Barriers for holes were 0.7 eV too high on average, and Al₂O₃'s and HfO₂'s on silicon 0.9 to 2.3 eV too high. Nine of the alloy channels weren't compared, SiGe among them. The channel's gap, which the barrier for electrons subtracts, is unchecked, as are the density, the permittivity and the bonds.", "properties": {}}, "caveats": ["The potential feels no long-range field, and it sets where the ions near the interface end up, and so the interface's dipole. Melting eight pairs again in r²SCAN moved their mean barriers by up to 0.7 eV, and the standard errors leave that out.", "A stack has a gap if r²SCAN gives it over 0.3 eV at its one k-point. The others are averaged in, and the mean is unsound if they are the majority.", "By our own rule, a cell is partly crystallised if its cations' strongest Bragg peak is over half a perfect crystal's. Glassy ones have 0.15 to 0.4 of it, and some lie between.", "The hybrid's gaps of these glasses can miss those of real films by about 2 eV either way. Silica's is 9.9 eV against a measured 8.9 (Afanas'ev and Stesmans, 2000)."], "this_stack": {"electron_barrier_ev": 4.152, "hole_barrier_ev": 3.888, "r2scan_gap_at_one_k_point_ev": 1.062}, "mean_of_all_stacks": {"electron_barrier_ev": null, "hole_barrier_ev": null, "percent_with_a_gap": 40.0}, "partly_crystallised": false, "strongest_bragg_peak_of_the_cations": 0.142, "mean_atom_of_the_channel_faces": {"bonds_to_insulator_anions": 2.062, "bonds_to_insulator_cations": 0.188, "bonds_along_the_face": 0.0, "share_with_under_four_bonds": 0.062}, "largest_force_left_ev_angstrom": 0.048, "quench_ps": 13.8, "structure_from_learned_potential": {"lattice_angstrom": [[12.219, 0.0, 0.0], [0.0, 12.219, 0.0], [0.0, 0.0, 34.31]], "sites_fractional": [["In", 0.9664, 0.993, 0.4315], ["In", 0.1907, 0.215, 0.4531], ["In", 0.0164, 0.5114, 0.458], ["In", 0.2264, 0.7299, 0.4472], ["In", 0.5272, 0.0126, 0.4315], ["In", 0.7607, 0.2473, 0.4451], ["In", 0.536, 0.5336, 0.4447], ["In", 0.7735, 0.7762, 0.4258], ["As", 0.1224, 0.3751, 0.4068], ["As", 0.3639, 0.133, 0.4068], ["As", 0.1236, 0.8744, 0.4004], ["As", 0.3749, 0.6222, 0.4018], ["As", 0.6336, 0.379, 0.4033], ["As", 0.8754, 0.1453, 0.3914], ["As", 0.6185, 0.8697, 0.3865], ["As", 0.8964, 0.6186, 0.4], ["In", 0.0121, 0.2634, 0.3537], ["In", 0.2512, 0.0003, 0.3571], ["In", 0.006, 0.7513, 0.3544], ["In", 0.2528, 0.4958, 0.3581], ["In", 0.5015, 0.2555, 0.358], ["In", 0.7542, 0.0072, 0.3524], ["In", 0.4842, 0.7361, 0.3522], ["In", 0.7568, 0.5029, 0.3568], ["As", 0.125, 0.125, 0.3116], ["As", 0.375, 0.375, 0.3116], ["As", 0.125, 0.625, 0.3116], ["As", 0.375, 0.875, 0.3116], ["As", 0.625, 0.125, 0.3116], ["As", 0.875, 0.375, 0.3116], ["As", 0.625, 0.625, 0.3116], ["As", 0.875, 0.875, 0.3116], ["In", 0.0, 0.0, 0.2671], ["In", 0.25, 0.25, 0.2671], ["In", 0.0, 0.5, 0.2671], ["In", 0.25, 0.75, 0.2671], ["In", 0.5, 0.0, 0.2671], ["In", 0.75, 0.25, 0.2671], ["In", 0.5, 0.5, 0.2671], ["In", 0.75, 0.75, 0.2671], ["As", 0.125, 0.375, 0.2226], ["As", 0.375, 0.125, 0.2226], ["As", 0.125, 0.875, 0.2226], ["As", 0.375, 0.625, 0.2226], ["As", 0.625, 0.375, 0.2226], ["As", 0.875, 0.125, 0.2226], ["As", 0.625, 0.875, 0.2226], ["As", 0.875, 0.625, 0.2226], ["In", 0.0, 0.25, 0.1781], ["In", 0.25, 0.0, 0.1781], ["In", 0.0, 0.75, 0.1781], ["In", 0.25, 0.5, 0.1781], ["In", 0.5, 0.25, 0.1781], ["In", 0.75, 0.0, 0.1781], ["In", 0.5, 0.75, 0.1781], ["In", 0.75, 0.5, 0.1781], ["As", 0.125, 0.125, 0.1335], ["As", 0.375, 0.375, 0.1335], ["As", 0.125, 0.625, 0.1335], ["As", 0.375, 0.875, 0.1335], ["As", 0.625, 0.125, 0.1335], ["As", 0.875, 0.375, 0.1335], ["As", 0.625, 0.625, 0.1335], ["As", 0.875, 0.875, 0.1335], ["In", 0.003, 0.9966, 0.0884], ["In", 0.2487, 0.2498, 0.0888], ["In", 0.0138, 0.4869, 0.0884], ["In", 0.2465, 0.7523, 0.0886], ["In", 0.5025, 0.9969, 0.0905], ["In", 0.7579, 0.2458, 0.0901], ["In", 0.5025, 0.5049, 0.0892], ["In", 0.7555, 0.7444, 0.0891], ["As", 0.1481, 0.3815, 0.0376], ["As", 0.3609, 0.1054, 0.046], ["As", 0.135, 0.8837, 0.0416], ["As", 0.3873, 0.6422, 0.0466], ["As", 0.6509, 0.3911, 0.0476], ["As", 0.8845, 0.128, 0.0444], ["As", 0.6339, 0.8776, 0.047], ["As", 0.9003, 0.6268, 0.048], ["In", 0.0525, 0.2131, 0.0019], ["In", 0.2453, 0.9879, 0.982], ["In", 0.0324, 0.7362, 0.9995], ["In", 0.2953, 0.5239, 0.9937], ["In", 0.4925, 0.2622, 0.0332], ["In", 0.7801, 0.978, 0.0011], ["In", 0.4849, 0.794, 0.9995], ["In", 0.795, 0.5113, 0.997], ["Si", 0.884, 0.8212, 0.805], ["N", 0.0006, 0.9942, 0.6744], ["O", 0.5411, 0.6009, 0.5757], ["O", 0.541, 0.7783, 0.5224], ["O", 0.777, 0.3357, 0.9131], ["N", 0.2196, 0.316, 0.7226], ["O", 0.1305, 0.9038, 0.8527], ["O", 0.3827, 0.86, 0.6125], ["O", 0.9945, 0.3738, 0.9062], ["N", 0.3804, 0.89, 0.9633], ["O", 0.6764, 0.5666, 0.5267], ["N", 0.6625, 0.9379, 0.5602], ["O", 0.6826, 0.9027, 0.9583], ["O", 0.9831, 0.9366, 0.5983], ["N", 0.8618, 0.1597, 0.801], ["O", 0.1952, 0.4267, 0.8759], ["O", 0.2093, 0.5443, 0.7423], ["O", 0.2065, 0.7419, 0.899], ["Si", 0.6465, 0.8579, 0.5215], ["Si", 0.9892, 0.0709, 0.9394], ["O", 0.9803, 0.7515, 0.9445], ["Si", 0.5592, 0.7226, 0.8722], ["O", 0.8218, 0.1096, 0.6993], ["B", 0.7028, 0.5671, 0.7674], ["Si", 0.057, 0.1216, 0.5162], ["O", 0.9724, 0.4953, 0.7699], ["N", 0.9753, 0.0265, 0.8913], ["O", 0.1265, 0.6232, 0.4728], ["N", 0.6492, 0.6714, 0.7694], ["O", 0.4232, 0.4423, 0.6072], ["O", 0.4653, 0.7976, 0.6788], ["O", 0.9862, 0.4026, 0.5032], ["O", 0.2229, 0.1032, 0.7506], ["B", 0.9896, 0.9027, 0.5618], ["N", 0.4747, 0.4645, 0.4941], ["O", 0.3725, 0.6242, 0.7071], ["Si", 0.9081, 0.6067, 0.8483], ["B", 0.1134, 0.9157, 0.5111], ["O", 0.4062, 0.3708, 0.9933], ["O", 0.4642, 0.7848, 0.7794], ["Si", 0.4461, 0.6691, 0.6732], ["Si", 0.4733, 0.1151, 0.688], ["Si", 0.2943, 0.4042, 0.6032], ["O", 0.9006, 0.6385, 0.8941], ["Si", 0.9403, 0.6661, 0.5485], ["N", 0.832, 0.2837, 0.6439], ["O", 0.342, 0.9611, 0.786], ["Si", 0.2326, 0.4178, 0.7564], ["O", 0.6929, 0.6408, 0.4585], ["O", 0.9, 0.4247, 0.7046], ["B", 0.8782, 0.2676, 0.8156], ["O", 0.6842, 0.0873, 0.4507], ["Si", 0.8056, 0.3917, 0.6729], ["Si", 0.9456, 0.0617, 0.7099], ["Si", 0.3463, 0.0782, 0.7635], ["O", 0.5257, 0.327, 0.7452], ["O", 0.2257, 0.5113, 0.5903], ["O", 0.2596, 0.3619, 0.6455], ["Si", 0.3256, 0.7492, 0.5967], ["Si", 0.0313, 0.9894, 0.8474], ["O", 0.3925, 0.9264, 0.5265], ["Si", 0.9749, 0.1037, 0.7788], ["Si", 0.5599, 0.7247, 0.8034], ["N", 0.1138, 0.0897, 0.9622], ["O", 0.4176, 0.4522, 0.8713], ["O", 0.3178, 0.9275, 0.8892], ["O", 0.7203, 0.251, 0.7565], ["N", 0.6109, 0.8579, 0.6296], ["N", 0.019, 0.1675, 0.7353], ["Si", 0.0577, 0.6756, 0.672], ["O", 0.064, 0.0754, 0.813], ["B", 0.3837, 0.0195, 0.5433], ["N", 0.8213, 0.9264, 0.4538], ["O", 0.3925, 0.189, 0.7847], ["N", 0.5572, 0.3183, 0.9327], ["O", 0.7628, 0.6626, 0.9704], ["O", 0.6738, 0.9517, 0.6934], ["Si", 0.9577, 0.9033, 0.6444], ["O", 0.6531, 0.6794, 0.9004], ["O", 0.3544, 0.4112, 0.7736], ["O", 0.6015, 0.1458, 0.6934], ["O", 0.6349, 0.9305, 0.4813], ["O", 0.8116, 0.4982, 0.6426], ["Si", 0.2751, 0.2702, 0.6789], ["N", 0.6359, 0.1447, 0.8215], ["O", 0.1519, 0.4006, 0.7925], ["Si", 0.654, 0.9806, 0.923], ["O", 0.2962, 0.7896, 0.83], ["O", 0.6802, 0.4761, 0.5864], ["O", 0.4631, 0.0169, 0.655], ["O", 0.5311, 0.9599, 0.9065], ["O", 0.854, 0.6101, 0.5794], ["Si", 0.3404, 0.8282, 0.7882], ["O", 0.8938, 0.3894, 0.9753], ["Si", 0.8616, 0.942, 0.8818], ["B", 0.7256, 0.9859, 0.4625], ["O", 0.0083, 0.7798, 0.6508], ["Si", 0.7016, 0.0712, 0.7114], ["Si", 0.7277, 0.1464, 0.7868], ["O", 0.0398, 0.1113, 0.4685], ["O", 0.6937, 0.3935, 0.7002], ["O", 0.4006, 0.2217, 0.676], ["O", 0.8239, 0.8741, 0.6414], ["B", 0.5733, 0.152, 0.8504], ["Si", 0.7488, 0.7309, 0.741], ["Si", 0.7199, 0.4372, 0.8293], ["Si", 0.6539, 0.6389, 0.946], ["Si", 0.1943, 0.6405, 0.9302], ["N", 0.8748, 0.3722, 0.5751], ["O", 0.5186, 0.6371, 0.8365], ["O", 0.3524, 0.728, 0.552], ["O", 0.8143, 0.8247, 0.7636], ["B", 0.5074, 0.4103, 0.8535], ["O", 0.0718, 0.5834, 0.6376], ["O", 0.7234, 0.7518, 0.6956], ["O", 0.3268, 0.332, 0.923], ["Si", 0.4117, 0.7943, 0.5167], ["O", 0.9343, 0.9969, 0.7534], ["Si", 0.151, 0.1869, 0.724], ["Si", 0.9206, 0.5318, 0.7301], ["N", 0.1853, 0.1765, 0.5141], ["N", 0.6217, 0.4266, 0.8653], ["Si", 0.9067, 0.3201, 0.5261], ["N", 0.0125, 0.5107, 0.8454], ["Si", 0.4211, 0.8877, 0.9164], ["O", 0.0568, 0.6106, 0.5593], ["B", 0.8608, 0.3101, 0.6087], ["B", 0.4227, 0.3747, 0.4987], ["B", 0.6315, 0.547, 0.5615], ["O", 0.7986, 0.5965, 0.7416], ["O", 0.1893, 0.1675, 0.6777], ["N", 0.905, 0.931, 0.8326], ["O", 0.7925, 0.3276, 0.8294], ["O", 0.4263, 0.0575, 0.7266], ["O", 0.2681, 0.7623, 0.7554], ["N", 0.3734, 0.1165, 0.5571], ["O", 0.0884, 0.5679, 0.9177], ["Si", 0.8978, 0.3271, 0.9343], ["O", 0.649, 0.1087, 0.9396], ["O", 0.7988, 0.2931, 0.5006], ["O", 0.4567, 0.77, 0.8961], ["O", 0.3878, 0.6545, 0.6261], ["O", 0.6133, 0.8042, 0.8373], ["O", 0.6972, 0.0467, 0.7576], ["O", 0.2784, 0.313, 0.5708], ["Si", 0.4254, 0.311, 0.9524], ["B", 0.6436, 0.8986, 0.5942], ["Si", 0.4399, 0.3134, 0.7813], ["O", 0.855, 0.8212, 0.8987], ["Si", 0.5466, 0.1805, 0.9266], ["O", 0.4983, 0.3437, 0.8215], ["O", 0.1983, 0.7242, 0.6022], ["Si", 0.4783, 0.8913, 0.6447], ["O", 0.9804, 0.3101, 0.8123], ["Si", 0.6547, 0.3574, 0.7441], ["Si", 0.7488, 0.6485, 0.5011], ["N", 0.3021, 0.5507, 0.9315], ["O", 0.902, 0.9914, 0.9604], ["O", 0.1806, 0.6724, 0.9761], ["O", 0.541, 0.6676, 0.9662], ["O", 0.5106, 0.1607, 0.8808], ["O", 0.1785, 0.8601, 0.4925], ["N", 0.0432, 0.9795, 0.532], ["Si", 0.6578, 0.3978, 0.9132], ["Si", 0.3095, 0.4465, 0.8994], ["O", 0.538, 0.5812, 0.6576], ["O", 0.9364, 0.2004, 0.9434], ["O", 0.7402, 0.9917, 0.8871], ["O", 0.3687, 0.2824, 0.5031], ["O", 0.1772, 0.7002, 0.6908], ["O", 0.9608, 0.7981, 0.5491], ["O", 0.7918, 0.5442, 0.8377], ["B", 0.9127, 0.7356, 0.9149], ["Si", 0.2537, 0.6596, 0.7265], ["Si", 0.1351, 0.6051, 0.597], ["Si", 0.8116, 0.4916, 0.5954], ["Si", 0.4849, 0.5546, 0.6144], ["Si", 0.072, 0.4686, 0.8878], ["O", 0.6676, 0.502, 0.9421], ["O", 0.9679, 0.2012, 0.5367], ["N", 0.6814, 0.4589, 0.7794], ["O", 0.7471, 0.773, 0.5171], ["O", 0.3753, 0.7667, 0.4742], ["Si", 0.2975, 0.2173, 0.5387], ["O", 0.4376, 0.1743, 0.9547], ["Si", 0.2363, 0.8389, 0.8688], ["O", 0.9797, 0.6282, 0.7063], ["Si", 0.0303, 0.4316, 0.806], ["Si", 0.7152, 0.8569, 0.6657], ["N", 0.9256, 0.7017, 0.8146], ["O", 0.8835, 0.6268, 0.5063]]}, "structure_after_r2scan": {"lattice_angstrom": [[12.219, 0.0, 0.0], [0.0, 12.219, 0.0], [0.0, 0.0, 34.31]], "sites_fractional": [["In", 0.9574, 0.9917, 0.4338], ["In", 0.1849, 0.2093, 0.4555], ["In", 0.0127, 0.5069, 0.4602], ["In", 0.2135, 0.7323, 0.4479], ["In", 0.5212, 0.0078, 0.433], ["In", 0.7541, 0.2426, 0.4471], ["In", 0.5282, 0.5353, 0.4457], ["In", 0.7687, 0.7749, 0.4281], ["As", 0.1187, 0.3703, 0.4086], ["As", 0.3597, 0.1311, 0.4088], ["As", 0.1163, 0.8765, 0.4013], ["As", 0.3692, 0.6255, 0.4032], ["As", 0.63, 0.3791, 0.4053], ["As", 0.8695, 0.1441, 0.3926], ["As", 0.6166, 0.8693, 0.3874], ["As", 0.8922, 0.6172, 0.4023], ["In", 0.0094, 0.2603, 0.3548], ["In", 0.2497, 0.999, 0.3577], ["In", 0.0025, 0.7486, 0.3552], ["In", 0.251, 0.4939, 0.3593], ["In", 0.4998, 0.2546, 0.359], ["In", 0.7518, 0.0051, 0.3526], ["In", 0.4825, 0.7344, 0.3529], ["In", 0.7544, 0.5011, 0.3576], ["As", 0.125, 0.125, 0.3116], ["As", 0.375, 0.375, 0.3116], ["As", 0.125, 0.625, 0.3116], ["As", 0.375, 0.875, 0.3116], ["As", 0.625, 0.125, 0.3116], ["As", 0.875, 0.375, 0.3116], ["As", 0.625, 0.625, 0.3116], ["As", 0.875, 0.875, 0.3116], ["In", 0.0, 0.0, 0.2671], ["In", 0.25, 0.25, 0.2671], ["In", 0.0, 0.5, 0.2671], ["In", 0.25, 0.75, 0.2671], ["In", 0.5, 0.0, 0.2671], ["In", 0.75, 0.25, 0.2671], ["In", 0.5, 0.5, 0.2671], ["In", 0.75, 0.75, 0.2671], ["As", 0.125, 0.375, 0.2226], ["As", 0.375, 0.125, 0.2226], ["As", 0.125, 0.875, 0.2226], ["As", 0.375, 0.625, 0.2226], ["As", 0.625, 0.375, 0.2226], ["As", 0.875, 0.125, 0.2226], ["As", 0.625, 0.875, 0.2226], ["As", 0.875, 0.625, 0.2226], ["In", 0.0, 0.25, 0.1781], ["In", 0.25, 0.0, 0.1781], ["In", 0.0, 0.75, 0.1781], ["In", 0.25, 0.5, 0.1781], ["In", 0.5, 0.25, 0.1781], ["In", 0.75, 0.0, 0.1781], ["In", 0.5, 0.75, 0.1781], ["In", 0.75, 0.5, 0.1781], ["As", 0.125, 0.125, 0.1335], ["As", 0.375, 0.375, 0.1335], ["As", 0.125, 0.625, 0.1335], ["As", 0.375, 0.875, 0.1335], ["As", 0.625, 0.125, 0.1335], ["As", 0.875, 0.375, 0.1335], ["As", 0.625, 0.625, 0.1335], ["As", 0.875, 0.875, 0.1335], ["In", 0.9965, 0.0024, 0.0877], ["In", 0.247, 0.2505, 0.0877], ["In", 0.0102, 0.49, 0.0876], ["In", 0.2423, 0.7551, 0.088], ["In", 0.4985, 0.0005, 0.0904], ["In", 0.7533, 0.2505, 0.0897], ["In", 0.4977, 0.5081, 0.0888], ["In", 0.753, 0.7454, 0.0893], ["As", 0.137, 0.3774, 0.037], ["As", 0.3579, 0.1045, 0.0444], ["As", 0.1274, 0.8867, 0.0416], ["As", 0.3773, 0.6394, 0.0457], ["As", 0.6448, 0.3943, 0.0463], ["As", 0.8695, 0.1259, 0.0433], ["As", 0.6231, 0.8721, 0.0479], ["As", 0.8909, 0.6268, 0.0468], ["In", 0.0325, 0.2126, 0.001], ["In", 0.233, 0.9895, 0.9808], ["In", 0.0153, 0.745, 0.999], ["In", 0.2761, 0.52, 0.9945], ["In", 0.4888, 0.2636, 0.0308], ["In", 0.7608, 0.9718, 0.0006], ["In", 0.4753, 0.791, 0.999], ["In", 0.7857, 0.5062, 0.9966], ["Si", 0.8559, 0.8162, 0.8031], ["N", 0.9777, 0.9762, 0.6789], ["O", 0.5229, 0.5999, 0.5739], ["O", 0.5165, 0.7896, 0.5242], ["O", 0.7511, 0.3232, 0.9139], ["N", 0.1843, 0.3116, 0.723], ["O", 0.1037, 0.8936, 0.8533], ["O", 0.3528, 0.8687, 0.6113], ["O", 0.9686, 0.3624, 0.9044], ["N", 0.3635, 0.8822, 0.9641], ["O", 0.6656, 0.5583, 0.5274], ["N", 0.6406, 0.9455, 0.5619], ["O", 0.6589, 0.8948, 0.9587], ["O", 0.9501, 0.9422, 0.601], ["N", 0.8385, 0.1559, 0.803], ["O", 0.1701, 0.4235, 0.876], ["O", 0.1833, 0.5406, 0.7393], ["O", 0.1762, 0.7282, 0.898], ["Si", 0.6282, 0.86, 0.5244], ["Si", 0.9702, 0.0621, 0.94], ["O", 0.9648, 0.7449, 0.9433], ["Si", 0.5306, 0.7094, 0.8716], ["O", 0.7938, 0.0915, 0.7], ["B", 0.6744, 0.5608, 0.7672], ["Si", 0.0464, 0.1207, 0.5191], ["O", 0.9485, 0.495, 0.7696], ["N", 0.9505, 0.016, 0.8924], ["O", 0.1313, 0.6113, 0.4739], ["N", 0.6199, 0.6641, 0.7692], ["O", 0.4029, 0.4476, 0.6096], ["O", 0.4307, 0.8053, 0.6782], ["O", 0.9718, 0.4062, 0.5068], ["O", 0.1952, 0.097, 0.7489], ["B", 0.9668, 0.906, 0.5651], ["N", 0.461, 0.4774, 0.4959], ["O", 0.3393, 0.6274, 0.7026], ["Si", 0.882, 0.603, 0.8474], ["B", 0.0892, 0.9102, 0.5145], ["O", 0.3873, 0.3616, 0.9928], ["O", 0.4356, 0.7791, 0.779], ["Si", 0.417, 0.6768, 0.6708], ["Si", 0.4458, 0.1158, 0.6892], ["Si", 0.2752, 0.4069, 0.6053], ["O", 0.8796, 0.6379, 0.8928], ["Si", 0.9215, 0.6682, 0.5506], ["N", 0.8036, 0.2788, 0.6447], ["O", 0.3122, 0.9556, 0.7859], ["Si", 0.2063, 0.4159, 0.755], ["O", 0.6793, 0.6476, 0.461], ["O", 0.871, 0.4151, 0.7068], ["B", 0.8584, 0.266, 0.8154], ["O", 0.6798, 0.0834, 0.4539], ["Si", 0.779, 0.3865, 0.6736], ["Si", 0.918, 0.0477, 0.7121], ["Si", 0.3174, 0.0728, 0.7632], ["O", 0.506, 0.3127, 0.7479], ["O", 0.2077, 0.5132, 0.591], ["O", 0.2365, 0.3662, 0.6476], ["Si", 0.3001, 0.7575, 0.5941], ["Si", 0.0051, 0.9797, 0.8482], ["O", 0.3695, 0.9423, 0.5282], ["Si", 0.9491, 0.097, 0.7804], ["Si", 0.5301, 0.7171, 0.8029], ["N", 0.0958, 0.0874, 0.9619], ["O", 0.397, 0.4506, 0.8757], ["O", 0.2899, 0.9127, 0.8909], ["O", 0.7067, 0.2493, 0.7555], ["N", 0.58, 0.8637, 0.6303], ["N", 0.9906, 0.1563, 0.7361], ["Si", 0.0255, 0.672, 0.6706], ["O", 0.0385, 0.0672, 0.8144], ["B", 0.38, 0.041, 0.5402], ["N", 0.8168, 0.9214, 0.4587], ["O", 0.3606, 0.1841, 0.7851], ["N", 0.5294, 0.3035, 0.9314], ["O", 0.7479, 0.6469, 0.9658], ["O", 0.6363, 0.9429, 0.6978], ["Si", 0.9261, 0.8985, 0.6458], ["O", 0.6256, 0.6654, 0.8991], ["O", 0.3318, 0.4061, 0.7684], ["O", 0.5753, 0.1421, 0.6949], ["O", 0.6279, 0.9249, 0.4827], ["O", 0.7921, 0.4942, 0.6443], ["Si", 0.2452, 0.2702, 0.6797], ["N", 0.6109, 0.1591, 0.8212], ["O", 0.1321, 0.4061, 0.7933], ["Si", 0.6269, 0.9692, 0.9228], ["O", 0.27, 0.7821, 0.8297], ["O", 0.6609, 0.4776, 0.5887], ["O", 0.4323, 0.0238, 0.6545], ["O", 0.5075, 0.9414, 0.9048], ["O", 0.8381, 0.6076, 0.5816], ["Si", 0.3118, 0.8225, 0.7876], ["O", 0.8764, 0.3781, 0.9746], ["Si", 0.8356, 0.9337, 0.8826], ["B", 0.7206, 0.9819, 0.4655], ["O", 0.9696, 0.771, 0.648], ["Si", 0.6716, 0.0633, 0.7133], ["Si", 0.7051, 0.1483, 0.7875], ["O", 0.0311, 0.1075, 0.4716], ["O", 0.6654, 0.3904, 0.7002], ["O", 0.3717, 0.2231, 0.6793], ["O", 0.7909, 0.8795, 0.6445], ["B", 0.5454, 0.1481, 0.8493], ["Si", 0.7177, 0.7235, 0.7401], ["Si", 0.6955, 0.4324, 0.8295], ["Si", 0.6332, 0.6241, 0.9445], ["Si", 0.1643, 0.6314, 0.9312], ["N", 0.8553, 0.3692, 0.5772], ["O", 0.4894, 0.6264, 0.8352], ["O", 0.3247, 0.742, 0.5491], ["O", 0.783, 0.8185, 0.7622], ["B", 0.4794, 0.4055, 0.8545], ["O", 0.0505, 0.5807, 0.6369], ["O", 0.6903, 0.7453, 0.6947], ["O", 0.2965, 0.3265, 0.9241], ["Si", 0.3897, 0.8125, 0.5158], ["O", 0.9063, 0.988, 0.7567], ["Si", 0.1208, 0.1808, 0.7232], ["Si", 0.8927, 0.5263, 0.7298], ["N", 0.1759, 0.1724, 0.5174], ["N", 0.596, 0.4144, 0.8647], ["Si", 0.8942, 0.3196, 0.5284], ["N", 0.9868, 0.5066, 0.8454], ["Si", 0.3965, 0.8726, 0.9164], ["O", 0.0387, 0.6116, 0.559], ["B", 0.8356, 0.3039, 0.6098], ["B", 0.3975, 0.3946, 0.4987], ["B", 0.6147, 0.5437, 0.5615], ["O", 0.7702, 0.5905, 0.7409], ["O", 0.1602, 0.1667, 0.6767], ["N", 0.879, 0.9205, 0.8339], ["O", 0.7758, 0.3283, 0.8299], ["O", 0.4008, 0.0534, 0.7272], ["O", 0.239, 0.7572, 0.755], ["N", 0.3863, 0.1415, 0.5512], ["O", 0.0595, 0.5538, 0.9205], ["Si", 0.8741, 0.3154, 0.9333], ["O", 0.6142, 0.0953, 0.9402], ["O", 0.7878, 0.2889, 0.5029], ["O", 0.4282, 0.7533, 0.8967], ["O", 0.3673, 0.6631, 0.6224], ["O", 0.5825, 0.7947, 0.8376], ["O", 0.6692, 0.0465, 0.7599], ["O", 0.262, 0.3111, 0.5746], ["Si", 0.398, 0.3009, 0.9516], ["B", 0.6174, 0.906, 0.5956], ["Si", 0.412, 0.3073, 0.7813], ["O", 0.8256, 0.8173, 0.9028], ["Si", 0.5138, 0.1666, 0.9251], ["O", 0.4555, 0.3409, 0.8233], ["O", 0.1752, 0.7267, 0.6023], ["Si", 0.4468, 0.8983, 0.644], ["O", 0.961, 0.3066, 0.8099], ["Si", 0.6321, 0.3514, 0.7444], ["Si", 0.7323, 0.65, 0.504], ["N", 0.2739, 0.5444, 0.9331], ["O", 0.8918, 0.9802, 0.9643], ["O", 0.1561, 0.6672, 0.977], ["O", 0.5268, 0.6589, 0.9679], ["O", 0.4805, 0.1429, 0.8793], ["O", 0.1483, 0.8466, 0.4966], ["N", 0.026, 0.9797, 0.5361], ["Si", 0.6313, 0.3845, 0.9126], ["Si", 0.2832, 0.4417, 0.9005], ["O", 0.514, 0.593, 0.6566], ["O", 0.9121, 0.1892, 0.9432], ["O", 0.7154, 0.9868, 0.8879], ["O", 0.3309, 0.3105, 0.5024], ["O", 0.1406, 0.7039, 0.6911], ["O", 0.9414, 0.7999, 0.5533], ["O", 0.7636, 0.5414, 0.8391], ["B", 0.8906, 0.7317, 0.9151], ["Si", 0.2225, 0.6587, 0.7243], ["Si", 0.1156, 0.6058, 0.5968], ["Si", 0.7934, 0.4896, 0.597], ["Si", 0.4646, 0.5612, 0.6133], ["Si", 0.0452, 0.4611, 0.8878], ["O", 0.6374, 0.4879, 0.9418], ["O", 0.9586, 0.2027, 0.5393], ["N", 0.656, 0.4531, 0.7798], ["O", 0.7228, 0.7679, 0.5251], ["O", 0.3579, 0.7948, 0.4722], ["Si", 0.2864, 0.2281, 0.5389], ["O", 0.4033, 0.1632, 0.9524], ["Si", 0.2087, 0.8266, 0.8689], ["O", 0.9482, 0.6212, 0.7045], ["Si", 0.0077, 0.4305, 0.8052], ["Si", 0.681, 0.8557, 0.6673], ["N", 0.8951, 0.6957, 0.8125], ["O", 0.8671, 0.6336, 0.5081]]}, "definitions": "The barrier for holes is the channel's valence edge less the insulator's, and that for electrons is the insulator's conduction edge less the channel's. By our own rule, the glass's valence edge passes over one filled level for every 20 anions, which in oxides usually puts it 0.2 to 0.7 eV under the highest, and with nitrogen can put it further. Its conduction edge passes over up to as many empty levels that are spread over fewer than ten atoms.", "notes_on_the_results": {"why_null": "Most of this design's stacks have no gap, so charge can cross their interfaces and pin the line-up. The mean barriers are left null, as are those of each stack with no gap."}, "run_times": ["r²SCAN and HSE06 on the channel's crystal in our DFT code (8 atoms): 52 s on 16 vCPUs (AMD EPYC).", "melt, quench and vibrations of the glass with PET-MAD, 6 runs (123 atoms): 1,423 to 1,888 s each on 4 vCPUs (AMD EPYC, Intel Xeon).", "r²SCAN relaxation of the glass in our DFT code, 6 runs (123 atoms): 105 to 310 s each on 16 vCPUs (AMD EPYC, Intel Xeon).", "levels of the glass in our DFT code, once with HSE06 and twice with dielectric-dependent PBE0, 6 runs (123 atoms): 286 to 684 s each on 16 vCPUs (AMD EPYC, Intel Xeon).", "melt and quench of the insulator on the channel with PET-MAD, 10 runs (279 atoms): 1,120 to 1,779 s each on 16 vCPUs (AMD EPYC).", "r²SCAN relaxation of the stack in our DFT code, 10 runs (279 atoms): 307 to 1,328 s each on 16 vCPUs (AMD EPYC, Intel Xeon)."]}